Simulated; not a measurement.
{"material": "amorphous ZrO₂ on Si", "family": "amorphous insulators on silicon, germanium and other cubic channels", "design": {"channel": "Si", "host": "Zr", "guest": null, "share": 0.1, "nitrogen": 0}, "what": "one periodic stack of amorphous ZrO₂ and Si(001), with two interfaces", "formula": "Zr37O90Si88", "method": "A stack is periodic, with two abrupt interfaces on Si(001), and has no native oxide, interlayer, hydrogen or fixed charge. The insulator has just enough extra anions to take the electrons of the faces' cut bonds. The insulator was melted and quenched between the faces by the learned potential PET-MAD, with every mass set to 25 u, under restraints that keep the channel whole, its back bonds free of anions, the anions apart and the film unpolarised. Then r²SCAN relaxed it for up to about eight steps at one k-point, with the channel's inner planes held, and lined up the two sides by the potentials at their atoms. The insulator's edges are medians over 6 cells of the glass alone, which PET-MAD quenched and r²SCAN relaxed. They are from PBE0 with 1/ε∞ of exact exchange, in one snapshot of PET-MAD's zero-point and 300 K vibrations. The channel's edges are HSE06's at r²SCAN's lattice, with the valence edge raised as spin–orbit coupling raises r²SCAN's. The code is our DFT code, but for the channel's lattice and spin–orbit shift and the glass's ε∞, which are VASP's.", "check_against_measurements": {"summary": "This method failed its check, against internal photoemission from one group on 12 channels and photoemission from seven groups on silicon. Between channels, a change in the insulator's conduction edge over the channel's valence edge was 0.68 eV off (root mean square), where 0.5 was allowed and predicting no change gives 0.70. A change of insulator was 0.69 eV off for electrons, against 0.64, and 0.87 for holes, against 0.92. Without silica, both were about twice as far off as predicting no change. Against internal photoemission, the conduction edges of insulators other than silica lay 0.5 eV too low on silicon, on average, and 0.5 eV too high on germanium. Barriers for holes were 0.7 eV too high on average, and Al₂O₃'s and HfO₂'s on silicon 0.9 to 2.3 eV too high. Nine of the alloy channels weren't compared, SiGe among them. The channel's gap, which the barrier for electrons subtracts, is unchecked, as are the density, the permittivity and the bonds.", "properties": {}}, "caveats": ["The potential feels no long-range field, and it sets where the ions near the interface end up, and so the interface's dipole. Melting eight pairs again in r²SCAN moved their mean barriers by up to 0.7 eV, and the standard errors leave that out.", "A stack has a gap if r²SCAN gives it over 0.3 eV at its one k-point. The others are averaged in, and the mean is unsound if they are the majority.", "By our own rule, a cell is partly crystallised if its cations' strongest Bragg peak is over half a perfect crystal's. Glassy ones have 0.15 to 0.4 of it, and some lie between.", "The hybrid's gaps of these glasses can miss those of real films by about 2 eV either way. Silica's is 9.9 eV against a measured 8.9 (Afanas'ev and Stesmans, 2000)."], "why_null": "On silicon, melts by this potential put the conduction edges of Al₂O₃, AlN and ZrO₂ 0.9 to 1.7 eV below those from internal photoemission, so such melts' barriers are left null where the cations are mostly Al or mostly Zr.", "against_photoemission": "In this design's mean, the insulator's conduction edge over the channel's valence edge is 0.84 eV below the median of 3 series of measurements (whose values span 1.0 eV), and the barrier for holes is 0.49 eV above the median of 3 series of measurements (whose values span 0.6 eV).", "this_stack": {"electron_barrier_ev": null, "hole_barrier_ev": null, "r2scan_gap_at_one_k_point_ev": 1.032}, "mean_of_all_stacks": {"electron_barrier_ev": null, "hole_barrier_ev": null, "percent_with_a_gap": 100.0}, "partly_crystallised": false, "strongest_bragg_peak_of_the_cations": 0.21, "mean_atom_of_the_channel_faces": {"bonds_to_insulator_anions": 2.0, "bonds_to_insulator_cations": 0.0, "bonds_along_the_face": 0.0, "share_with_under_four_bonds": 0.0}, "largest_force_left_ev_angstrom": 0.027, "quench_ps": 13.8, "structure_from_learned_potential": {"lattice_angstrom": [[10.88, 0.0, 0.0], [0.0, 10.88, 0.0], [0.0, 0.0, 30.416]], "sites_fractional": [["Si", 0.0314, 0.008, 0.4505], ["Si", 0.2256, 0.2263, 0.4472], ["Si", 0.0168, 0.5161, 0.4452], ["Si", 0.2252, 0.7246, 0.4498], ["Si", 0.5162, 0.0243, 0.4488], ["Si", 0.7231, 0.2351, 0.452], ["Si", 0.5295, 0.5238, 0.4467], ["Si", 0.7285, 0.7387, 0.4529], ["Si", 0.1228, 0.3712, 0.4025], ["Si", 0.3745, 0.1266, 0.403], ["Si", 0.1294, 0.8711, 0.4025], ["Si", 0.377, 0.6261, 0.4053], ["Si", 0.63, 0.3769, 0.4026], ["Si", 0.8748, 0.1212, 0.41], ["Si", 0.6238, 0.8778, 0.4056], ["Si", 0.8722, 0.6316, 0.4047], ["Si", 0.9941, 0.2457, 0.3597], ["Si", 0.2526, 0.9988, 0.358], ["Si", 0.9983, 0.7512, 0.3582], ["Si", 0.2519, 0.4991, 0.3591], ["Si", 0.5001, 0.2528, 0.3584], ["Si", 0.7523, 0.0005, 0.3605], ["Si", 0.4988, 0.7529, 0.3595], ["Si", 0.754, 0.502, 0.3582], ["Si", 0.125, 0.125, 0.313], ["Si", 0.375, 0.375, 0.313], ["Si", 0.125, 0.625, 0.313], ["Si", 0.375, 0.875, 0.313], ["Si", 0.625, 0.125, 0.313], ["Si", 0.875, 0.375, 0.313], ["Si", 0.625, 0.625, 0.313], ["Si", 0.875, 0.875, 0.313], ["Si", 0.0, 0.0, 0.2683], ["Si", 0.25, 0.25, 0.2683], ["Si", 0.0, 0.5, 0.2683], ["Si", 0.25, 0.75, 0.2683], ["Si", 0.5, 0.0, 0.2683], ["Si", 0.75, 0.25, 0.2683], ["Si", 0.5, 0.5, 0.2683], ["Si", 0.75, 0.75, 0.2683], ["Si", 0.125, 0.375, 0.2236], ["Si", 0.375, 0.125, 0.2236], ["Si", 0.125, 0.875, 0.2236], ["Si", 0.375, 0.625, 0.2236], ["Si", 0.625, 0.375, 0.2236], ["Si", 0.875, 0.125, 0.2236], ["Si", 0.625, 0.875, 0.2236], ["Si", 0.875, 0.625, 0.2236], ["Si", 0.0, 0.25, 0.1788], ["Si", 0.25, 0.0, 0.1788], ["Si", 0.0, 0.75, 0.1788], ["Si", 0.25, 0.5, 0.1788], ["Si", 0.5, 0.25, 0.1788], ["Si", 0.75, 0.0, 0.1788], ["Si", 0.5, 0.75, 0.1788], ["Si", 0.75, 0.5, 0.1788], ["Si", 0.125, 0.125, 0.1341], ["Si", 0.375, 0.375, 0.1341], ["Si", 0.125, 0.625, 0.1341], ["Si", 0.375, 0.875, 0.1341], ["Si", 0.625, 0.125, 0.1341], ["Si", 0.875, 0.375, 0.1341], ["Si", 0.625, 0.625, 0.1341], ["Si", 0.875, 0.875, 0.1341], ["Si", 0.0006, 0.9996, 0.0886], ["Si", 0.249, 0.2508, 0.0889], ["Si", 0.9994, 0.4994, 0.0888], ["Si", 0.2508, 0.7488, 0.0892], ["Si", 0.4997, 0.9978, 0.0913], ["Si", 0.7493, 0.2551, 0.0904], ["Si", 0.4997, 0.5013, 0.0877], ["Si", 0.7512, 0.7482, 0.088], ["Si", 0.1244, 0.374, 0.0431], ["Si", 0.3736, 0.1197, 0.0473], ["Si", 0.1289, 0.8754, 0.0442], ["Si", 0.3711, 0.6224, 0.0422], ["Si", 0.6312, 0.3814, 0.0435], ["Si", 0.875, 0.1313, 0.0467], ["Si", 0.6218, 0.8752, 0.0455], ["Si", 0.8734, 0.6202, 0.0424], ["Si", 0.9811, 0.2674, 0.9992], ["Si", 0.2729, 0.9814, 0.9986], ["Si", 0.0226, 0.7288, 0.0022], ["Si", 0.2232, 0.518, 0.9966], ["Si", 0.5173, 0.2313, 0.0074], ["Si", 0.7233, 0.0313, 0.006], ["Si", 0.4767, 0.7714, 0.0006], ["Si", 0.7735, 0.4773, 0.9923], ["O", 0.6488, 0.5632, 0.856], ["O", 0.9215, 0.4733, 0.5997], ["O", 0.7042, 0.3552, 0.805], ["O", 0.4584, 0.9727, 0.4947], ["Zr", 0.1561, 0.252, 0.6304], ["O", 0.2552, 0.2412, 0.8796], ["O", 0.9807, 0.7056, 0.5466], ["O", 0.018, 0.1599, 0.8413], ["Zr", 0.1697, 0.8669, 0.7389], ["O", 0.3145, 0.9097, 0.6989], ["O", 0.2085, 0.0156, 0.8542], ["O", 0.5054, 0.763, 0.5613], ["O", 0.7925, 0.981, 0.9632], ["O", 0.8332, 0.9641, 0.6126], ["Zr", 0.8577, 0.876, 0.9175], ["Zr", 0.6203, 0.3038, 0.6677], ["O", 0.449, 0.3866, 0.6612], ["Zr", 0.6645, 0.9432, 0.6409], ["Zr", 0.9668, 0.8919, 0.6502], ["Zr", 0.0274, 0.6448, 0.8061], ["Zr", 0.4088, 0.065, 0.6897], ["O", 0.5537, 0.715, 0.7139], ["Zr", 0.1245, 0.1244, 0.9065], ["O", 0.6806, 0.7596, 0.6272], ["Zr", 0.8829, 0.903, 0.5411], ["O", 0.7706, 0.659, 0.7454], ["O", 0.9079, 0.8127, 0.8232], ["O", 0.1758, 0.2771, 0.7681], ["O", 0.0064, 0.7588, 0.745], ["O", 0.2228, 0.6576, 0.6015], ["O", 0.4326, 0.03, 0.8357], ["O", 0.0357, 0.2508, 0.6858], ["O", 0.7867, 0.2962, 0.6962], ["Zr", 0.4598, 0.9309, 0.5575], ["O", 0.145, 0.8178, 0.8101], ["Zr", 0.4004, 0.3472, 0.5341], ["O", 0.2543, 0.4715, 0.9455], ["O", 0.1769, 0.7406, 0.684], ["O", 0.8674, 0.3529, 0.8833], ["Zr", 0.6064, 0.7083, 0.897], ["O", 0.4418, 0.2938, 0.9677], ["O", 0.7292, 0.2786, 0.6117], ["Zr", 0.7686, 0.6634, 0.6781], ["O", 0.8812, 0.3733, 0.9873], ["O", 0.2242, 0.0391, 0.9526], ["Zr", 0.8867, 0.5487, 0.5437], ["O", 0.4656, 0.5618, 0.778], ["O", 0.5882, 0.1181, 0.6736], ["O", 0.3915, 0.5083, 0.8764], ["O", 0.3812, 0.3368, 0.8024], ["O", 0.919, 0.0152, 0.7716], ["O", 0.792, 0.7083, 0.9002], ["Zr", 0.7995, 0.4308, 0.7512], ["Zr", 0.3015, 0.1605, 0.8053], ["O", 0.2902, 0.8908, 0.5859], ["Zr", 0.4908, 0.5396, 0.7048], ["O", 0.6179, 0.1286, 0.4649], ["O", 0.7934, 0.8738, 0.6931], ["O", 0.1383, 0.4422, 0.6505], ["Zr", 0.1548, 0.7737, 0.5554], ["Zr", 0.85, 0.243, 0.8335], ["O", 0.7385, 0.5172, 0.943], ["O", 0.7792, 0.7949, 0.4994], ["O", 0.6522, 0.5291, 0.6531], ["O", 0.9985, 0.2227, 0.6035], ["Zr", 0.8971, 0.3371, 0.6418], ["O", 0.0149, 0.9329, 0.4972], ["O", 0.746, 0.292, 0.5013], ["O", 0.1632, 0.0392, 0.7729], ["Zr", 0.2541, 0.4506, 0.7711], ["O", 0.3526, 0.8183, 0.7764], ["Zr", 0.0689, 0.5837, 0.6888], ["O", 0.9555, 0.4668, 0.4906], ["Zr", 0.6089, 0.9791, 0.8409], ["Zr", 0.5417, 0.4258, 0.8272], ["O", 0.9444, 0.7072, 0.6555], ["Zr", 0.0287, 0.9694, 0.8263], ["Zr", 0.5167, 0.7425, 0.7767], ["O", 0.0248, 0.6009, 0.8766], ["O", 0.3766, 0.8769, 0.9866], ["O", 0.7095, 0.5617, 0.5526], ["O", 0.4756, 0.9179, 0.6419], ["O", 0.3012, 0.5185, 0.7119], ["O", 0.9149, 0.2886, 0.7704], ["O", 0.6553, 0.88, 0.7857], ["O", 0.2024, 0.563, 0.822], ["O", 0.8808, 0.5301, 0.8101], ["O", 0.4431, 0.4975, 0.5758], ["Zr", 0.035, 0.163, 0.7425], ["O", 0.5315, 0.7118, 0.9557], ["O", 0.9952, 0.9771, 0.8931], ["Zr", 0.8386, 0.5307, 0.8795], ["O", 0.8127, 0.0606, 0.5295], ["O", 0.2693, 0.3408, 0.587], ["O", 0.0464, 0.8955, 0.5903], ["O", 0.2786, 0.2776, 0.4931], ["O", 0.6279, 0.6291, 0.4632], ["O", 0.6154, 0.0136, 0.5803], ["Zr", 0.385, 0.344, 0.9092], ["Zr", 0.6948, 0.1842, 0.5521], ["O", 0.5125, 0.2176, 0.5514], ["O", 0.498, 0.7874, 0.8467], ["O", 0.3982, 0.1224, 0.7509], ["O", 0.6184, 0.1301, 0.9897], ["O", 0.1278, 0.1192, 0.4613], ["O", 0.2816, 0.1399, 0.6548], ["O", 0.7401, 0.1001, 0.8433], ["O", 0.0362, 0.2146, 0.9534], ["O", 0.2702, 0.755, 0.8921], ["O", 0.9652, 0.7899, 0.9589], ["Zr", 0.5827, 0.6191, 0.5916], ["O", 0.1246, 0.6279, 0.9831], ["Zr", 0.3138, 0.494, 0.6241], ["Zr", 0.3145, 0.8656, 0.8421], ["Zr", 0.2161, 0.588, 0.8898], ["O", 0.6155, 0.4164, 0.7279], ["O", 0.6639, 0.8938, 0.8945], ["O", 0.4759, 0.4521, 0.4886], ["O", 0.0585, 0.984, 0.6976], ["Zr", 0.8327, 0.8426, 0.7609], ["O", 0.1238, 0.6158, 0.4594], ["Zr", 0.326, 0.7955, 0.6433], ["O", 0.2522, 0.7746, 0.4996], ["O", 0.892, 0.5035, 0.692], ["O", 0.0806, 0.5293, 0.7521], ["O", 0.5324, 0.3045, 0.8749], ["O", 0.4287, 0.6398, 0.6461]]}, "structure_after_r2scan": {"lattice_angstrom": [[10.88, 0.0, 0.0], [0.0, 10.88, 0.0], [0.0, 0.0, 30.416]], "sites_fractional": [["Si", 0.0353, 0.0066, 0.4506], ["Si", 0.2245, 0.2279, 0.4452], ["Si", 0.0192, 0.5212, 0.4444], ["Si", 0.2285, 0.7267, 0.4457], ["Si", 0.519, 0.0271, 0.4461], ["Si", 0.7257, 0.2368, 0.4494], ["Si", 0.5319, 0.5234, 0.4449], ["Si", 0.7281, 0.7414, 0.4503], ["Si", 0.1216, 0.3735, 0.402], ["Si", 0.3749, 0.1295, 0.4023], ["Si", 0.1294, 0.8722, 0.401], ["Si", 0.3791, 0.6247, 0.4041], ["Si", 0.6318, 0.3779, 0.4011], ["Si", 0.8775, 0.1199, 0.4104], ["Si", 0.6242, 0.8794, 0.4038], ["Si", 0.8738, 0.6341, 0.4044], ["Si", 0.9947, 0.2458, 0.3594], ["Si", 0.2536, 0.0005, 0.3573], ["Si", 0.9987, 0.752, 0.3573], ["Si", 0.2519, 0.4991, 0.3585], ["Si", 0.501, 0.2537, 0.3575], ["Si", 0.7539, 0.002, 0.3598], ["Si", 0.4996, 0.7527, 0.3584], ["Si", 0.756, 0.5039, 0.3576], ["Si", 0.125, 0.125, 0.313], ["Si", 0.375, 0.375, 0.313], ["Si", 0.125, 0.625, 0.313], ["Si", 0.375, 0.875, 0.313], ["Si", 0.625, 0.125, 0.313], ["Si", 0.875, 0.375, 0.313], ["Si", 0.625, 0.625, 0.313], ["Si", 0.875, 0.875, 0.313], ["Si", 0.0, 0.0, 0.2683], ["Si", 0.25, 0.25, 0.2683], ["Si", 0.0, 0.5, 0.2683], ["Si", 0.25, 0.75, 0.2683], ["Si", 0.5, 0.0, 0.2683], ["Si", 0.75, 0.25, 0.2683], ["Si", 0.5, 0.5, 0.2683], ["Si", 0.75, 0.75, 0.2683], ["Si", 0.125, 0.375, 0.2236], ["Si", 0.375, 0.125, 0.2236], ["Si", 0.125, 0.875, 0.2236], ["Si", 0.375, 0.625, 0.2236], ["Si", 0.625, 0.375, 0.2236], ["Si", 0.875, 0.125, 0.2236], ["Si", 0.625, 0.875, 0.2236], ["Si", 0.875, 0.625, 0.2236], ["Si", 0.0, 0.25, 0.1788], ["Si", 0.25, 0.0, 0.1788], ["Si", 0.0, 0.75, 0.1788], ["Si", 0.25, 0.5, 0.1788], ["Si", 0.5, 0.25, 0.1788], ["Si", 0.75, 0.0, 0.1788], ["Si", 0.5, 0.75, 0.1788], ["Si", 0.75, 0.5, 0.1788], ["Si", 0.125, 0.125, 0.1341], ["Si", 0.375, 0.375, 0.1341], ["Si", 0.125, 0.625, 0.1341], ["Si", 0.375, 0.875, 0.1341], ["Si", 0.625, 0.125, 0.1341], ["Si", 0.875, 0.375, 0.1341], ["Si", 0.625, 0.625, 0.1341], ["Si", 0.875, 0.875, 0.1341], ["Si", 0.0008, 0.9989, 0.0885], ["Si", 0.2498, 0.2495, 0.0887], ["Si", 0.0005, 0.4976, 0.0891], ["Si", 0.2497, 0.7491, 0.0887], ["Si", 0.4995, 0.9972, 0.0904], ["Si", 0.7494, 0.2546, 0.0901], ["Si", 0.4995, 0.5011, 0.0875], ["Si", 0.7505, 0.7486, 0.0879], ["Si", 0.1237, 0.371, 0.0426], ["Si", 0.3718, 0.1183, 0.0459], ["Si", 0.1265, 0.8744, 0.0428], ["Si", 0.3694, 0.6216, 0.0415], ["Si", 0.6289, 0.3796, 0.0428], ["Si", 0.8734, 0.1278, 0.0463], ["Si", 0.6215, 0.8736, 0.0439], ["Si", 0.8738, 0.6185, 0.0434], ["Si", 0.9793, 0.2635, 0.9993], ["Si", 0.2713, 0.9783, 0.9975], ["Si", 0.0192, 0.7257, 0.002], ["Si", 0.2193, 0.5178, 0.9967], ["Si", 0.5162, 0.2291, 0.0064], ["Si", 0.7214, 0.0313, 0.0048], ["Si", 0.4739, 0.7705, 0.9999], ["Si", 0.7765, 0.4754, 0.9947], ["O", 0.6368, 0.5483, 0.8603], ["O", 0.914, 0.4742, 0.5972], ["O", 0.6882, 0.3515, 0.8009], ["O", 0.4615, 0.9737, 0.4919], ["Zr", 0.1535, 0.2641, 0.6301], ["O", 0.2423, 0.2341, 0.8783], ["O", 0.9788, 0.7107, 0.5435], ["O", 0.0028, 0.1524, 0.8405], ["Zr", 0.1635, 0.8654, 0.7353], ["O", 0.3068, 0.9068, 0.6946], ["O", 0.1984, 0.0089, 0.8515], ["O", 0.4888, 0.7707, 0.5619], ["O", 0.7912, 0.986, 0.9608], ["O", 0.8269, 0.9501, 0.6095], ["Zr", 0.8492, 0.8707, 0.9177], ["Zr", 0.6094, 0.3106, 0.6625], ["O", 0.4334, 0.3924, 0.6592], ["Zr", 0.6583, 0.947, 0.6386], ["Zr", 0.965, 0.8835, 0.6482], ["Zr", 0.0114, 0.6374, 0.805], ["Zr", 0.4004, 0.0662, 0.6864], ["O", 0.5564, 0.7068, 0.7108], ["Zr", 0.1148, 0.1154, 0.906], ["O", 0.6645, 0.7622, 0.6268], ["Zr", 0.8772, 0.9063, 0.5403], ["O", 0.7702, 0.658, 0.7441], ["O", 0.903, 0.8055, 0.8186], ["O", 0.1601, 0.268, 0.7679], ["O", 0.0043, 0.7513, 0.7396], ["O", 0.2227, 0.6696, 0.5908], ["O", 0.4216, 0.0228, 0.8321], ["O", 0.0298, 0.258, 0.6848], ["O", 0.7746, 0.2926, 0.6919], ["Zr", 0.4548, 0.9423, 0.555], ["O", 0.1377, 0.8119, 0.8062], ["Zr", 0.3973, 0.349, 0.5319], ["O", 0.2501, 0.4681, 0.9455], ["O", 0.1527, 0.7526, 0.6733], ["O", 0.8491, 0.3447, 0.882], ["Zr", 0.5951, 0.7061, 0.8953], ["O", 0.4413, 0.2893, 0.9656], ["O", 0.7228, 0.2791, 0.6073], ["Zr", 0.7464, 0.6606, 0.6768], ["O", 0.8811, 0.37, 0.9863], ["O", 0.2191, 0.0338, 0.9511], ["Zr", 0.8851, 0.5548, 0.5415], ["O", 0.4742, 0.5615, 0.7775], ["O", 0.577, 0.123, 0.6694], ["O", 0.3763, 0.4971, 0.8739], ["O", 0.368, 0.3337, 0.7987], ["O", 0.9122, 0.01, 0.7694], ["O", 0.7801, 0.7087, 0.8945], ["Zr", 0.7896, 0.4245, 0.7492], ["Zr", 0.2933, 0.155, 0.8031], ["O", 0.2804, 0.9071, 0.58], ["Zr", 0.4725, 0.5369, 0.7031], ["O", 0.6205, 0.1309, 0.4637], ["O", 0.7839, 0.8778, 0.6914], ["O", 0.1352, 0.4578, 0.6496], ["Zr", 0.149, 0.7932, 0.5461], ["Zr", 0.8371, 0.2384, 0.8315], ["O", 0.7464, 0.5216, 0.9452], ["O", 0.7772, 0.8031, 0.4965], ["O", 0.6406, 0.5274, 0.6464], ["O", 0.9987, 0.2288, 0.6025], ["Zr", 0.8886, 0.3385, 0.6392], ["O", 0.023, 0.9306, 0.4983], ["O", 0.7456, 0.2969, 0.4988], ["O", 0.1544, 0.0334, 0.7703], ["Zr", 0.2318, 0.4426, 0.7714], ["O", 0.3472, 0.8147, 0.7723], ["Zr", 0.0485, 0.592, 0.6889], ["O", 0.9568, 0.471, 0.4897], ["Zr", 0.5985, 0.9753, 0.84], ["Zr", 0.5284, 0.4218, 0.8272], ["O", 0.9214, 0.7031, 0.6527], ["Zr", 0.0205, 0.9639, 0.8242], ["Zr", 0.5131, 0.7408, 0.7739], ["O", 0.0132, 0.5943, 0.8762], ["O", 0.3756, 0.8758, 0.9836], ["O", 0.7081, 0.5805, 0.5496], ["O", 0.4662, 0.9255, 0.6372], ["O", 0.2899, 0.5275, 0.7178], ["O", 0.8995, 0.2789, 0.7674], ["O", 0.6501, 0.878, 0.784], ["O", 0.1853, 0.5556, 0.8216], ["O", 0.8685, 0.5215, 0.8103], ["O", 0.4403, 0.5012, 0.573], ["Zr", 0.025, 0.1576, 0.7394], ["O", 0.5273, 0.7081, 0.9547], ["O", 0.988, 0.9648, 0.8908], ["Zr", 0.8287, 0.5246, 0.8825], ["O", 0.8165, 0.0667, 0.5272], ["O", 0.2587, 0.3509, 0.5833], ["O", 0.0408, 0.8988, 0.5888], ["O", 0.2758, 0.2844, 0.4907], ["O", 0.6284, 0.6312, 0.4612], ["O", 0.6171, 0.0136, 0.5772], ["Zr", 0.3725, 0.3348, 0.9088], ["Zr", 0.6908, 0.1861, 0.5477], ["O", 0.5054, 0.2145, 0.5491], ["O", 0.4907, 0.7821, 0.8433], ["O", 0.3864, 0.1188, 0.7482], ["O", 0.6173, 0.1295, 0.9877], ["O", 0.1307, 0.1186, 0.461], ["O", 0.2748, 0.1441, 0.6519], ["O", 0.7293, 0.0948, 0.8396], ["O", 0.0312, 0.2102, 0.9526], ["O", 0.2619, 0.7467, 0.8882], ["O", 0.9529, 0.7816, 0.9588], ["Zr", 0.5758, 0.6255, 0.588], ["O", 0.1214, 0.627, 0.9807], ["Zr", 0.2988, 0.5108, 0.6164], ["Zr", 0.304, 0.8585, 0.8386], ["Zr", 0.2035, 0.581, 0.89], ["O", 0.6092, 0.4207, 0.7217], ["O", 0.6514, 0.8923, 0.8939], ["O", 0.4804, 0.4507, 0.4874], ["O", 0.0494, 0.9854, 0.6956], ["Zr", 0.8237, 0.8412, 0.7578], ["O", 0.1271, 0.6198, 0.4597], ["Zr", 0.3144, 0.8044, 0.6361], ["O", 0.2595, 0.7869, 0.4939], ["O", 0.8784, 0.5001, 0.6891], ["O", 0.0599, 0.5217, 0.751], ["O", 0.5136, 0.2911, 0.8713], ["O", 0.4098, 0.645, 0.6456]]}, "definitions": "The barrier for holes is the channel's valence edge less the insulator's, and that for electrons is the insulator's conduction edge less the channel's. By our own rule, the glass's valence edge passes over one filled level for every 20 anions, which in oxides usually puts it 0.2 to 0.7 eV under the highest, and with nitrogen can put it further. Its conduction edge passes over up to as many empty levels that are spread over fewer than ten atoms.", "run_times": ["r²SCAN and HSE06 on the channel's crystal in our DFT code (8 atoms): 26 s on 16 vCPUs (Intel Xeon).", "melt, quench and vibrations of the glass with PET-MAD, 6 runs (99 atoms): 888 to 1,535 s each on 4 vCPUs (AMD EPYC, Intel Xeon).", "r²SCAN relaxation of the glass in our DFT code, 6 runs (99 atoms): 70 to 394 s each on 16 vCPUs (AMD EPYC, Intel Xeon).", "levels of the glass in our DFT code, once with HSE06 and twice with dielectric-dependent PBE0, 6 runs (99 atoms): 195 to 486 s each on 16 vCPUs (AMD EPYC, Intel Xeon).", "melt and quench of the insulator on the channel with PET-MAD, 10 runs (215 atoms): 505 to 852 s each on 16 vCPUs (AMD EPYC, Intel Xeon).", "r²SCAN relaxation of the stack in our DFT code, 10 runs (215 atoms): 92 to 251 s each on 16 vCPUs (AMD EPYC, Intel Xeon)."]}